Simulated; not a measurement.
{"formula": "Li4Ca3Mn2N6", "space_group": "C2/m", "property": "Bader charges", "method": {"name": "r²SCAN, with Bader's analysis of the density", "program": "our DFT code", "known_error": "In our tests on over 100 crystals, our DFT code's and VASP's mean charges of an element differed by 0.01 e in the median, and by about 0.3 e at most, in perchlorates, where our DFT code's match a calculation with all the electrons."}, "notes": ["Sites are numbered by element in the order of the structure's list, and are given only where an element's atoms differ by 0.05 e or more.", "A Bader charge is not an oxidation state: in a salt it's usually smaller, and in an alloy it also counts how the atoms share the space.", "Our own script averages the atoms' charges, and gives any maximum of the density on a bond between two like atoms of a non-metal or metalloid to those atoms.", "The remaining notes are on the crystal's structure and ground state.", "r²SCAN can choose the wrong magnetic order, or give one to a crystal that really has none."], "caution": "The crystal's structure or ground state is in some doubt; see the notes after the results.", "values": {"mean_charges_e": {"Li": 0.86, "Ca": 1.44, "Mn": 1.31, "N": -1.73}, "charges_of_unlike_sites_e": {"N1": -1.66, "N2": -1.77}, "mean_basin_volumes_Å3": {"Li": 3.0, "Ca": 12.5, "Mn": 9.0, "N": 17.2}}, "structure": {"cell": {"a": 5.855, "b": 9.729, "c": 5.982, "beta": 90.3}, "sites": [["Li", "8j", 0.1369, 0.3295, 0.872], ["Ca", "2a", 0, 0, 0], ["Ca", "4h", 0, 0.1782, 0.5], ["Mn", "4i", 0.3835, 0, 0.6626], ["N", "4i", 0.2884, 0, 0.3567], ["N", "8j", 0.2155, 0.3473, 0.2082]], "relaxed_in": "r²SCAN", "starting_structure": "a calculated one from the Open Quantum Materials Database"}, "ground_state": {"method": "r²SCAN", "program": "our DFT code", "energy_above_hull_meV_per_atom": 35, "magnetic_order": "antiferromagnetic"}, "notes_on_the_results": {"notes": ["The remaining notes are on the crystal's structure and ground state.", "Without a U, the gap in r²SCAN of a compound with moments on an open d shell can be several times too narrow."]}, "run_times": {"this_property": ["Our DFT code, r²SCAN single point with Bader charges (30 atoms, 120 k-points, spin-polarised): 52 s on 16 vCPUs (Intel Xeon)."]}}